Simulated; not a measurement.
{"formula": "ScMoB2", "space_group": "Pmc2_1", "property": "plasma frequency and Fermi velocity", "method": {"name": "r²SCAN", "program": "The DFT code and BoltzTraP2 26.3.1", "known_error": "In our tests on 28 metals, its plasma frequencies missed the measured ones by 13% in the median and were mostly too high, most of all in the magnets Fe and FeSn, at 1.7 and 2.6 times the measured."}, "notes": ["BoltzTraP2 interpolated the bands from 924 irreducible k-points. The sums over the Fermi surface are at 300 K, without spin–orbit coupling. The plasma frequency is Drude's, unscreened. All electrons are taken to have one mean free path λ, which isn't calculated. Correlations that make electrons heavier are left out."], "structure": {"cell": {"a": 3.108, "b": 4.809, "c": 6.133}, "sites": [["Sc", "2a", 0, 0.1287, 0], ["Mo", "2b", 0.5, 0.3863, 0.3501], ["B", "2a", 0, 0.3603, 0.6351], ["B", "2b", 0.5, 0.1806, 0.6936]], "relaxed_in": "r²SCAN", "starting_structure": "a calculated one from the Alexandria database"}, "values": {"plasma_frequency_eV": 4.43, "rms_fermi_velocity_1e5_m_per_s": 4.96, "resistivity_times_mean_free_path_1e-16_ohm_m2": 12.8, "lowest_plasma_frequency_eV": 2.28, "highest_plasma_frequency_eV": 6.66, "resistivity_times_mean_free_path_along_best_axis_1e-16_ohm_m2": 5.69, "resistivity_times_mean_free_path_along_worst_axis_1e-16_ohm_m2": 47.2}, "ground_state": {"method": "r²SCAN", "program": "dft", "energy_above_hull_meV_per_atom": 62, "magnetic_order": "none"}, "notes_on_the_results": {"notes": ["The plasma frequency is 6.66 eV along a, 3.07 along c and 2.28 along b, with a root mean square of 4.43. On their own k-mesh, these sums have 0.35 states per eV and atom at the Fermi level.", "The resistivity times λ is 5.69 × 10⁻¹⁶ Ω m² along a, 26.9 along c and 47.2 along b, with a harmonic mean of 12.8."]}, "run_times": {"this_property": ["r²SCAN single point with band energies (8 atoms, 480 k-points, bands at 144 k-points): 14 s on 4 vCPUs (AMD EPYC).", "r²SCAN single point with band energies, 4 runs (8 atoms, 480 k-points): from 8 s to 12 s (both of those: bands at 320 k-points) on 16 vCPUs, summing to 43 s.", "BoltzTraP2, band interpolation and Boltzmann transport, 3 runs (8 atoms): from 5 s (5 bands, 144 irreducible k-points) to 6 s (4 bands, 924 irreducible k-points) on 4 vCPUs, summing to 16 s.", "Together these used 13 vCPU-minutes."]}}